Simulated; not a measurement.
{"formula": "Ba2Ni2Zn", "space_group": "R-3m", "property": "one free layer's structure and bands, and the energy to peel it off the crystal", "method": {"name": "r²SCAN+rVV10", "program": "dft", "known_error": "In our tests its exfoliation energies lay within the wide scatter of measurements for three crystals and 35% under the one measurement for a fourth, and of gapless layers only graphene has been compared, whose work function it put 0.3 eV too low."}, "notes": ["Those differ slightly, which adds to the error of any difference between the runs, and can by itself fail a check.", "The layer's values leave out spin–orbit coupling.", "The layer was relaxed with about 14 Å of vacuum between its images, keeping its symmetry, and wasn't tested for distortions or unstable vibrations. Its cell is converged to about 0.3% by its stress, with any steps made between relaxations in fixed cells.", "The space group and the ground state are the bulk crystal's, as are the sizes of the errors in the later notes, though their warnings about the method hold for the layer too.", "The remaining notes are on the crystal's structure and ground state.", "r²SCAN+rVV10 can give a metal moments that are too large, or that the real one lacks, and can choose the wrong order."], "caution": "Some of these results are doubtful; see the notes after them.", "structure": {"free_layer": {"layer_group_in_its_standard_setting": "p-3m1", "cell": {"a": 4.247, "b": 4.247, "gamma": 120.0}, "columns": ["element", "x", "y", "height_Å"], "atoms": [["Ba", 0.6667, 0.3333, -2.471], ["Ba", 0.3333, 0.6667, 2.471], ["Ni", 0.3333, 0.6667, -0.341], ["Ni", 0.6667, 0.3333, 0.341], ["Zn", 0.0, 0.0, 0.0]], "relaxed_in": "r²SCAN+rVV10"}, "bulk_crystal": {"cell": {"a": 4.219, "c": 27.405}, "sites": [["Ba", "6c", 0, 0, 0.4259], ["Ni", "6c", 0, 0, 0.3215], ["Zn", "3a", 0, 0, 0]], "relaxed_in": "r²SCAN+rVV10", "starting_structure": "a calculated one from the Alexandria database"}}, "values": {"exfoliation_energy_meV_per_Å2": 36.9, "exfoliation_energy_meV_per_atom": 114, "exfoliation_energy_from_a_better_stacking_meV_per_Å2": 38.0, "layer_band_gap_eV": 0.0, "layer_work_function_eV": 2.51, "layer_magnetic_order": "none", "layer_thickness_between_outermost_nuclei_Å": 4.94, "layer_strain_when_freed_percent": 0.7, "layer_spacing_in_the_crystal_Å": 9.14, "shortest_contact_between_layers_Å": 4.06}, "ground_state": {"method": "r²SCAN+rVV10", "program": "dft", "energy_above_hull_meV_per_atom": 5, "magnetic_order": "ferromagnetic", "kind_of_order_is_decided_in_this_method": false}, "notes_on_the_results": {"notes": ["By an estimate from runs of rigid layers, the crystal would gain 1.1 meV/Å² by sliding its layers to another stacking.", "The layer's bands touch or nearly do, so in this method any gap is under 0.05 eV.", "The crystal's moments died in the free layer, and its values are without them. A run can lose moments even where they would lower its energy, so the layer may still be magnetic.", "The shortest contact between the crystal's layers is Ba–Ba, which may be partly a chemical bond, unlike those in the van der Waals crystals of our tests.", "The remaining notes are on the crystal's structure and ground state.", "The magnetic order is undecided, since a rougher run with opposed spins, which are slight within the atomic spheres, ended near or below parallel spins and wasn't followed up."]}, "run_times": {"this_property": ["r²SCAN+rVV10 single point, 9 runs (5 atoms, 1,352 k-points, spin-polarised): 18 to 62 s each on 16 vCPUs (AMD EPYC), summing to 5.0 min.", "r²SCAN+rVV10 single point, 5 runs (5 atoms, cell with vacuum): from 16 s (64 k-points) to 93 s (169 k-points, spin-polarised) on 4 vCPUs (AMD EPYC), summing to 6.1 min.", "r²SCAN+rVV10 relaxation in a fixed cell, 3 runs (5 atoms, 169 k-points, cell with vacuum): from 20 s (3 steps) to 26 s (4 steps) on 16 vCPUs (AMD EPYC), summing to 71 s.", "r²SCAN+rVV10 single point with band energies (5 atoms, 64 k-points, bands at 71 k-points, cell with vacuum): 30 s on 4 vCPUs (AMD EPYC).", "Together these used 2.1 vCPU-hours."]}}